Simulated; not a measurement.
{"formula": "Na2PdBr6", "space_group": "P2_1/c", "property": "band gap", "method": {"name": "HSE06, without phonons or spin–orbit coupling, but for the values that name the coupling", "program": "dft", "known_error": "In our tests on nine compounds of Pd, Pt or Ir without moments, none an oxide, fluoride or chloride, HSE06 missed the measured gap by 0.3 eV on average, either way."}, "notes": ["The change that spin–orbit coupling makes to the gap is from HSE06 made self-consistent with it.", "Coordinates of k are in the reciprocal axes of the conventional cell."], "structure": {"cell": {"a": 6.798, "b": 7.07, "c": 11.873, "beta": 124.11}, "sites": [["Na", "4e", 0.2892, 0.0923, 0.7591], ["Pd", "2a", 0, 0, 0], ["Br", "4e", 0.1349, 0.0113, 0.2427], ["Br", "4e", 0.2288, 0.7026, 0.0458], ["Br", "4e", 0.3517, 0.1911, 0.0554]], "relaxed_in": "r²SCAN+rVV10", "starting_structure": "a calculated one from the Open Quantum Materials Database"}, "values": {"band_gap_eV": 1.85, "gap_type": "indirect, but nearly direct", "valence_top_at": "Γ", "conduction_bottom_at": "zone-boundary point k = (0.5, 0.5, −0.5)", "least_direct_gap_eV": 1.87, "least_direct_gap_at": "Γ", "band_gap_with_spin_orbit_eV": 1.67, "least_direct_gap_with_spin_orbit_eV": 1.69}, "ground_state": {"method": "r²SCAN+rVV10", "program": "dft", "energy_above_hull_meV_per_atom": 0, "band_gap_eV": 1.25, "magnetic_order": "none"}, "run_times": {"this_property": ["HSE06 single point with band energies (18 atoms, 36 k-points, bands at 8 k-points): 21 s on 32 vCPUs (AMD EPYC).", "HSE06 single point with band energies (18 atoms, 8 k-points, bands at 6 k-points): 16 s on 16 vCPUs (AMD EPYC).", "r²SCAN+SOC single point with band energies (18 atoms, 18 k-points, with a search for the band edges over many further k-points): 15 s on 16 vCPUs (AMD EPYC).", "HSE06+SOC single point (18 atoms, 8 k-points): 65 s on 16 vCPUs (Intel Xeon).", "r²SCAN single point (18 atoms, 24 k-points): 16 s on 4 vCPUs (AMD EPYC).", "r²SCAN single point (18 atoms, 90 k-points): 12 s on 16 vCPUs (Intel Xeon).", "r²SCAN single point with band energies, 3 runs (18 atoms, 24 k-points): from 11 s (bands at 71 k-points) to 11 s (bands at 20 k-points) on 16 vCPUs, summing to 33 s.", "Together these used 50 vCPU-minutes."]}}